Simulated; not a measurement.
{"formula": "Na3USn2Se6", "space_group": "C2/m", "property": "orbital make-up of the electronic states", "method": {"name": "r²SCAN+rVV10, with Löwdin's projections of the states", "program": "our DFT code", "known_error": "In our tests on 61 crystals, our DFT code and VASP agreed within 0.05 eV on a centre and 1 point on a share nine times in ten, but another choice of orbitals often changes a share by 10 to 60% of itself, and typically moves a centre by 0.1 eV, or by 0.3 for an early metal's d and 0.7 for a metal's p."}, "notes": ["Our DFT code projects the states on free atoms' orbitals, made orthogonal by Löwdin's method, and our own script averages over energy, so counts and shares are approximate.", "A shell's centre is the mean energy of the middle 80% of its filled states, over all its element's atoms, and its marks are the means around their 10% and 90% points. Its count includes its share of the bonds, so a formally empty shell has one too.", "Energies are from the valence-band top, and states are counted down to −12 eV, or −17 for U 6d, Sn 5s, Sn 5p and Se 4p. A shell may have gaps between its marks, so its centre is a mean and needn't be a level. Weight in a distant band can pull a mark far out, and the centre too.", "In reality the 5f states of U are much changed by spin–orbit coupling and by correlation, which are left out, so their figures are only a rough guide.", "The shares of the highest filled and the lowest empty state are means over any states that are degenerate with them. Those within 0.3 eV can differ, since a flatter band nearby can outweigh that state.", "The rest of the states lies in shells that aren't named, such as most elements' outer s, or in no orbital, as between the atoms. Most metals' empty p shells aren't projected on, so their neighbours' counts and shares take in part of that weight.", "The d shell of U is wide enough to take in part of the neighbours' states, so its weight in the filled states can be too high.", "These states are calculated without spin–orbit coupling, which would split Se 4p and Sn 5p.", "The remaining notes are on the crystal's structure and ground state.", "A partly filled 5f shell has several states in r²SCAN, and a calculation can end in one that is up to 0.1 eV per atom above the lowest, with another gap and another ranking of the magnetic orders.", "The ground state's moments on uranium are the spins alone, without the orbital moments that spin–orbit coupling brings. The real moments on uranium, and their order, may be quite different, or they may vanish.", "r²SCAN puts the filled 5f levels of uranium too high and the empty ones too low, so the real gap may be much wider than r²SCAN's.", "r²SCAN+rVV10 can choose the wrong magnetic order, or give one to a crystal that really has none."], "caution": "The crystal's structure or ground state is in some doubt; see the notes after the results.", "values": {"filled_shells": {"U 6d": {"electrons_per_atom": 2.6, "centre_eV": null, "lower_mark_eV": null, "upper_mark_eV": -0.9}, "U 5f": {"electrons_per_atom": 2.8, "centre_eV": -1.17, "lower_mark_eV": -2.3, "upper_mark_eV": -0.4}, "Sn 5s": {"electrons_per_atom": 1.9, "centre_eV": -5.35, "lower_mark_eV": -8.3, "upper_mark_eV": -0.4}, "Sn 5p": {"electrons_per_atom": 1.7, "centre_eV": null, "lower_mark_eV": null, "upper_mark_eV": -2.3}, "Se 4p": {"electrons_per_atom": 4.6, "centre_eV": -2.49, "lower_mark_eV": -4.3, "upper_mark_eV": -1.2}}, "shares_within_0.3_eV_of_the_valence_band_top_percent": {"Se 4p": 48, "Sn 5s": 24, "U 5f": 21, "U 6d": 3, "Sn 5p": 1, "the rest": 3}, "shares_within_0.3_eV_of_the_conduction_band_bottom_percent": {"U 5f": 68, "Se 4p": 25, "Sn 5s": 2, "Sn 5p": 1, "U 6d": 1, "the rest": 4}, "shares_of_the_highest_filled_state_percent": {"Se 4p": 51, "Sn 5s": 24, "U 5f": 23, "U 6d": 1, "the rest": 1}, "shares_of_the_lowest_empty_state_percent": {"U 5f": 71, "Se 4p": 24, "Sn 5p": 1, "the rest": 4}}, "structure": {"cell": {"a": 7.346, "b": 12.732, "c": 7.123, "beta": 110.23}, "sites": [["Na", "2a", 0, 0, 0], ["Na", "4g", 0, 0.3261, 0], ["U", "2d", 0, 0.5, 0.5], ["Sn", "4h", 0, 0.1652, 0.5], ["Se", "4i", 0.2655, 0, 0.7317], ["Se", "8j", 0.2343, 0.3436, 0.7337]], "relaxed_in": "r²SCAN+rVV10", "starting_structure": "a calculated one from the Alexandria database"}, "ground_state": {"method": "r²SCAN+rVV10", "program": "our DFT code", "energy_above_hull_meV_per_atom": 10, "magnetic_order": "antiferromagnetic"}, "notes_on_the_results": {"notes": ["Part of U 6d lies far down, among the s bands, which pull its lower mark down to −12.8 eV, and can pull its centre too, which comes out at −4.41 eV, so neither is given as a value.", "Part of Sn 5p lies far down, among the s bands, which pull its lower mark down to −12.3 eV, and can pull its centre too, which comes out at −4.25 eV, so neither is given as a value.", "The remaining notes are on the crystal's structure and ground state.", "The ground state's band edges weren't searched for again with spin–orbit coupling, so its gap with that may be too wide."]}, "run_times": {"this_property": ["Our DFT code, r²SCAN+rVV10 single point with density of states (24 atoms, 60 k-points, 320-point k-mesh for the density of states, spin-polarised): 4.8 min on 16 vCPUs (Intel Xeon)."]}}